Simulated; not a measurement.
{"material": "amorphous Be₂Ga₂O₅ on 4H-SiC", "family": "amorphous insulators on GaN and silicon carbide", "design": {"channel": "4H-SiC", "host": "Be", "guest": "Ga", "share": 0.5, "nitrogen": 0}, "what": "one periodic stack of amorphous Be₂Ga₂O₅ and 4H-SiC(0001), with two interfaces", "formula": "Be28Ga28C120H24O82Si120", "method": "Quenched from the melt with the learned potential PET-MAD, and partly relaxed in r²SCAN with the channel's inner planes held. The barriers use this stack's line-up, HSE06 edges for the channel, and dielectric-dependent PBE0 edges for the vibrating glass. The channel is two mirrored halves, whose backs are capped with hydrogen and face each other across a gap.", "check_against_measurements": {"summary": "Barriers for holes were compared with 18 photoemission values from three groups, mostly of simple oxides on GaN. A change of insulator within one group's values was 0.63 eV off, against 1.03 eV for predicting no change, but among the metal oxides alone it was hardly better than predicting no change. Barriers for electrons failed the same check (1.6 eV off, no better than no change), and oxynitrides, the interface's own dipole and the other properties are unchecked.", "properties": {"barrier for holes": {"bar": "missed, with an error in a change of 0.63 eV, where 0.5 was allowed and predicting no change gives 1.03", "least_change_taken_as_resolved": "0.65 eV"}}, "failed": {"barrier for electrons": "an error in a change of 1.63 eV, against a bar of 0.50 and 1.60 for predicting no change"}}, "known_limit": "Against 12 measured cases on GaN and SiC, ten of this method's conduction edges were within about 0.8 eV, as often high as low. MgO's was about 3 eV too low, and that of an oxide of Al and Ti 1.5 eV too high. So a change in the barrier for electrons between insulators was no better than predicting none.", "caveats": ["By our own rule, a cell is partly crystallised if its cations' strongest Bragg peak is over half a perfect crystal's. Glassy ones have 0.15 to 0.4 of it, and some lie between.", "The hybrid's gaps of these glasses can miss those of real films by about 2 eV either way. Silica's is 9.9 eV against a measured 8.9 (Afanas'ev and Stesmans, 2000), and MgO's barriers on GaN are 2.3 eV for holes and 0.1 for electrons, against a measured 1.2 and 2.8 (Supardan and colleagues, 2019)."], "quench_ps": 13.8, "partly_crystallised": false, "strongest_bragg_peak_of_the_cations": 0.187, "barriers_ev": {"electrons": -0.045, "holes": 2.867}, "r2scan_gap_at_one_k_point_ev": 2.339, "largest_force_left_ev_angstrom": 0.064, "structure_from_learned_potential": {"lattice_angstrom": [[9.228, 5.328, 0.0], [-9.228, 5.328, 0.0], [0.0, 0.0, 46.881]], "sites_fractional": [["Si", 0.0046, 0.5047, 0.584], ["Si", 0.1664, 0.8404, 0.5833], ["Si", 0.0017, 0.004, 0.5829], ["Si", 0.1713, 0.3343, 0.5851], ["Si", 0.3311, 0.6685, 0.5864], ["Si", 0.3372, 0.1742, 0.5825], ["Si", 0.5053, 0.5048, 0.5842], ["Si", 0.6655, 0.8386, 0.5853], ["Si", 0.5022, 0.001, 0.5865], ["Si", 0.6739, 0.3351, 0.585], ["Si", 0.8386, 0.6759, 0.5852], ["Si", 0.842, 0.1703, 0.5836], ["C", 0.1677, 0.6724, 0.5715], ["C", 0.3378, 0.0046, 0.5717], ["C", 0.1691, 0.1698, 0.57], ["C", 0.3352, 0.503, 0.572], ["C", 0.497, 0.8347, 0.5718], ["C", 0.507, 0.3374, 0.571], ["C", 0.6706, 0.6724, 0.5718], ["C", 0.8346, 0.002, 0.5706], ["C", 0.6697, 0.1657, 0.5721], ["C", 0.8365, 0.5054, 0.5719], ["C", 0.0015, 0.8379, 0.57], ["C", 0.0066, 0.3387, 0.5706], ["Si", 0.1668, 0.6675, 0.531], ["Si", 0.3345, 0.0005, 0.5309], ["Si", 0.1668, 0.1674, 0.5303], ["Si", 0.3332, 0.5005, 0.5314], ["Si", 0.4991, 0.8336, 0.5314], ["Si", 0.5017, 0.3341, 0.5308], ["Si", 0.6675, 0.6679, 0.5313], ["Si", 0.8332, 0.0002, 0.5307], ["Si", 0.6666, 0.1657, 0.5313], ["Si", 0.8336, 0.501, 0.5312], ["Si", 0.9998, 0.8337, 0.5303], ["Si", 0.0015, 0.3343, 0.5307], ["C", 0.1667, 0.5, 0.5175], ["C", 0.3333, 0.8333, 0.5175], ["C", 0.1667, 1.0, 0.5175], ["C", 0.3333, 0.3333, 0.5175], ["C", 0.5, 0.6667, 0.5175], ["C", 0.5, 0.1667, 0.5175], ["C", 0.6667, 0.5, 0.5175], ["C", 0.8333, 0.8333, 0.5175], ["C", 0.6667, 1.0, 0.5175], ["C", 0.8333, 0.3333, 0.5175], ["C", 0.0, 0.6667, 0.5175], ["C", 0.0, 0.1667, 0.5175], ["Si", 0.1667, 0.5, 0.4771], ["Si", 0.3333, 0.8333, 0.4771], ["Si", 0.1667, 1.0, 0.4771], ["Si", 0.3333, 0.3333, 0.4771], ["Si", 0.5, 0.6667, 0.4771], ["Si", 0.5, 0.1667, 0.4771], ["Si", 0.6667, 0.5, 0.4771], ["Si", 0.8333, 0.8333, 0.4771], ["Si", 0.6667, 1.0, 0.4771], ["Si", 0.8333, 0.3333, 0.4771], ["Si", 0.0, 0.6667, 0.4771], ["Si", 0.0, 0.1667, 0.4771], ["C", 0.1667, 0.6667, 0.4637], ["C", 0.3333, 0.0, 0.4637], ["C", 0.1667, 0.1667, 0.4637], ["C", 0.3333, 0.5, 0.4637], ["C", 0.5, 0.8333, 0.4637], ["C", 0.5, 0.3333, 0.4637], ["C", 0.6667, 0.6667, 0.4637], ["C", 0.8333, 0.0, 0.4637], ["C", 0.6667, 0.1667, 0.4637], ["C", 0.8333, 0.5, 0.4637], ["C", 0.0, 0.8333, 0.4637], ["C", 0.0, 0.3333, 0.4637], ["Si", 0.1667, 0.6667, 0.4234], ["Si", 0.3333, 0.0, 0.4234], ["Si", 0.1667, 0.1667, 0.4234], ["Si", 0.3333, 0.5, 0.4234], ["Si", 0.5, 0.8333, 0.4234], ["Si", 0.5, 0.3333, 0.4234], ["Si", 0.6667, 0.6667, 0.4234], ["Si", 0.8333, 0.0, 0.4234], ["Si", 0.6667, 0.1667, 0.4234], ["Si", 0.8333, 0.5, 0.4234], ["Si", 0.0, 0.8333, 0.4234], ["Si", 0.0, 0.3333, 0.4234], ["C", 1.0, 0.5, 0.4101], ["C", 0.1667, 0.8333, 0.4101], ["C", 0.0, 0.0, 0.4101], ["C", 0.1667, 0.3333, 0.4101], ["C", 0.3333, 0.6667, 0.4101], ["C", 0.3333, 0.1667, 0.4101], ["C", 0.5, 0.5, 0.4101], ["C", 0.6667, 0.8333, 0.4101], ["C", 0.5, 1.0, 0.4101], ["C", 0.6667, 0.3333, 0.4101], ["C", 0.8333, 0.6667, 0.4101], ["C", 0.8333, 0.1667, 0.4101], ["Si", 1.0, 0.5, 0.3697], ["Si", 0.1667, 0.8333, 0.3697], ["Si", 0.0, 0.0, 0.3697], ["Si", 0.1667, 0.3333, 0.3697], ["Si", 0.3333, 0.6667, 0.3697], ["Si", 0.3333, 0.1667, 0.3697], ["Si", 0.5, 0.5, 0.3697], ["Si", 0.6667, 0.8333, 0.3697], ["Si", 0.5, 1.0, 0.3697], ["Si", 0.6667, 0.3333, 0.3697], ["Si", 0.8333, 0.6667, 0.3697], ["Si", 0.8333, 0.1667, 0.3697], ["C", 0.1667, 0.6667, 0.3563], ["C", 0.3333, 0.0, 0.3563], ["C", 0.1667, 0.1667, 0.3563], ["C", 0.3333, 0.5, 0.3563], ["C", 0.5, 0.8333, 0.3563], ["C", 0.5, 0.3333, 0.3563], ["C", 0.6667, 0.6667, 0.3563], ["C", 0.8333, 0.0, 0.3563], ["C", 0.6667, 0.1667, 0.3563], ["C", 0.8333, 0.5, 0.3563], ["C", 0.0, 0.8333, 0.3563], ["C", 0.0, 0.3333, 0.3563], ["H", 0.1667, 0.6667, 0.3334], ["H", 0.3333, 0.0, 0.3334], ["H", 0.1667, 0.1667, 0.3334], ["H", 0.3333, 0.5, 0.3334], ["H", 0.5, 0.8333, 0.3334], ["H", 0.5, 0.3333, 0.3334], ["H", 0.6667, 0.6667, 0.3334], ["H", 0.8333, 0.0, 0.3334], ["H", 0.6667, 0.1667, 0.3334], ["H", 0.8333, 0.5, 0.3334], ["H", 0.0, 0.8333, 0.3334], ["H", 0.0, 0.3333, 0.3334], ["Si", 0.995, 0.4995, 0.0036], ["Si", 0.1641, 0.8356, 0.0015], ["Si", 0.0008, 0.0081, 0.9986], ["Si", 0.1604, 0.3357, 0.999], ["Si", 0.3336, 0.6696, 0.0009], ["Si", 0.3307, 0.1689, 0.9983], ["Si", 0.5021, 0.5023, 0.0003], ["Si", 0.6702, 0.837, 0.0006], ["Si", 0.4917, 0.994, 0.9979], ["Si", 0.6647, 0.3336, 0.9996], ["Si", 0.8389, 0.6695, 0.0008], ["Si", 0.8254, 0.1632, 0.9983], ["C", 0.1666, 0.6683, 0.0144], ["C", 0.3309, 0.0023, 0.0128], ["C", 0.1673, 0.1727, 0.0128], ["C", 0.3321, 0.5005, 0.0121], ["C", 0.4999, 0.8339, 0.0137], ["C", 0.498, 0.3342, 0.0127], ["C", 0.6691, 0.6675, 0.0134], ["C", 0.8338, 0.0031, 0.0133], ["C", 0.6598, 0.1638, 0.012], ["C", 0.8296, 0.5, 0.015], ["C", 0.9996, 0.8387, 0.0133], ["C", 0.995, 0.3313, 0.0134], ["Si", 0.1673, 0.6674, 0.0543], ["Si", 0.3333, 0.001, 0.0533], ["Si", 0.1669, 0.168, 0.0532], ["Si", 0.3331, 0.4996, 0.0534], ["Si", 0.5002, 0.834, 0.0537], ["Si", 0.4994, 0.3333, 0.0533], ["Si", 0.6673, 0.6667, 0.0537], ["Si", 0.8335, 0.0008, 0.0534], ["Si", 0.6652, 0.1656, 0.0528], ["Si", 0.832, 0.4997, 0.0545], ["Si", 0.9998, 0.8348, 0.0537], ["Si", 0.9988, 0.332, 0.0537], ["C", 0.1667, 0.5, 0.067], ["C", 0.3333, 0.8333, 0.067], ["C", 0.1667, 1.0, 0.067], ["C", 0.3333, 0.3333, 0.067], ["C", 0.5, 0.6667, 0.067], ["C", 0.5, 0.1667, 0.067], ["C", 0.6667, 0.5, 0.067], ["C", 0.8333, 0.8333, 0.067], ["C", 0.6667, 1.0, 0.067], ["C", 0.8333, 0.3333, 0.067], ["C", 0.0, 0.6667, 0.067], ["C", 0.0, 0.1667, 0.067], ["Si", 0.1667, 0.5, 0.1074], ["Si", 0.3333, 0.8333, 0.1074], ["Si", 0.1667, 1.0, 0.1074], ["Si", 0.3333, 0.3333, 0.1074], ["Si", 0.5, 0.6667, 0.1074], ["Si", 0.5, 0.1667, 0.1074], ["Si", 0.6667, 0.5, 0.1074], ["Si", 0.8333, 0.8333, 0.1074], ["Si", 0.6667, 1.0, 0.1074], ["Si", 0.8333, 0.3333, 0.1074], ["Si", 0.0, 0.6667, 0.1074], ["Si", 0.0, 0.1667, 0.1074], ["C", 0.1667, 0.6667, 0.1209], ["C", 0.3333, 0.0, 0.1209], ["C", 0.1667, 0.1667, 0.1209], ["C", 0.3333, 0.5, 0.1209], ["C", 0.5, 0.8333, 0.1209], ["C", 0.5, 0.3333, 0.1209], ["C", 0.6667, 0.6667, 0.1209], ["C", 0.8333, 0.0, 0.1209], ["C", 0.6667, 0.1667, 0.1209], ["C", 0.8333, 0.5, 0.1209], ["C", 0.0, 0.8333, 0.1209], ["C", 0.0, 0.3333, 0.1209], ["Si", 0.1667, 0.6667, 0.1611], ["Si", 0.3333, 0.0, 0.1611], ["Si", 0.1667, 0.1667, 0.1611], ["Si", 0.3333, 0.5, 0.1611], ["Si", 0.5, 0.8333, 0.1611], ["Si", 0.5, 0.3333, 0.1611], ["Si", 0.6667, 0.6667, 0.1611], ["Si", 0.8333, 0.0, 0.1611], ["Si", 0.6667, 0.1667, 0.1611], ["Si", 0.8333, 0.5, 0.1611], ["Si", 0.0, 0.8333, 0.1611], ["Si", 0.0, 0.3333, 0.1611], ["C", 1.0, 0.5, 0.1744], ["C", 0.1667, 0.8333, 0.1744], ["C", 0.0, 0.0, 0.1744], ["C", 0.1667, 0.3333, 0.1744], ["C", 0.3333, 0.6667, 0.1744], ["C", 0.3333, 0.1667, 0.1744], ["C", 0.5, 0.5, 0.1744], ["C", 0.6667, 0.8333, 0.1744], ["C", 0.5, 1.0, 0.1744], ["C", 0.6667, 0.3333, 0.1744], ["C", 0.8333, 0.6667, 0.1744], ["C", 0.8333, 0.1667, 0.1744], ["Si", 1.0, 0.5, 0.2148], ["Si", 0.1667, 0.8333, 0.2148], ["Si", 0.0, 0.0, 0.2148], ["Si", 0.1667, 0.3333, 0.2148], ["Si", 0.3333, 0.6667, 0.2148], ["Si", 0.3333, 0.1667, 0.2148], ["Si", 0.5, 0.5, 0.2148], ["Si", 0.6667, 0.8333, 0.2148], ["Si", 0.5, 1.0, 0.2148], ["Si", 0.6667, 0.3333, 0.2148], ["Si", 0.8333, 0.6667, 0.2148], ["Si", 0.8333, 0.1667, 0.2148], ["C", 0.1667, 0.6667, 0.2283], ["C", 0.3333, 0.0, 0.2283], ["C", 0.1667, 0.1667, 0.2283], ["C", 0.3333, 0.5, 0.2283], ["C", 0.5, 0.8333, 0.2283], ["C", 0.5, 0.3333, 0.2283], ["C", 0.6667, 0.6667, 0.2283], ["C", 0.8333, 0.0, 0.2283], ["C", 0.6667, 0.1667, 0.2283], ["C", 0.8333, 0.5, 0.2283], ["C", 0.0, 0.8333, 0.2283], ["C", 0.0, 0.3333, 0.2283], ["H", 0.1667, 0.6667, 0.2511], ["H", 0.3333, 0.0, 0.2511], ["H", 0.1667, 0.1667, 0.2511], ["H", 0.3333, 0.5, 0.2511], ["H", 0.5, 0.8333, 0.2511], ["H", 0.5, 0.3333, 0.2511], ["H", 0.6667, 0.6667, 0.2511], ["H", 0.8333, 0.0, 0.2511], ["H", 0.6667, 0.1667, 0.2511], ["H", 0.8333, 0.5, 0.2511], ["H", 0.0, 0.8333, 0.2511], ["H", 0.0, 0.3333, 0.2511], ["O", 0.7066, 0.3266, 0.6191], ["Ga", 0.6561, 0.2852, 0.8407], ["O", 0.3282, 0.9723, 0.914], ["Ga", 0.8266, 0.0315, 0.8028], ["Ga", 0.6758, 0.3396, 0.6586], ["Ga", 0.5125, 0.0861, 0.896], ["O", 0.6804, 0.309, 0.8038], ["O", 0.339, 0.6691, 0.9651], ["Be", 0.3055, 0.3935, 0.7966], ["O", 0.1082, 0.0642, 0.7466], ["O", 0.1724, 0.3259, 0.71], ["Ga", 0.0672, 0.4493, 0.941], ["O", 0.3342, 0.8619, 0.8188], ["O", 0.7764, 0.3455, 0.8738], ["O", 0.6237, 0.5574, 0.7087], ["Ga", 0.3932, 0.3975, 0.8476], ["Ga", 0.3152, 0.1431, 0.9253], ["Ga", 0.7913, 0.4704, 0.7841], ["O", 0.1709, 0.3075, 0.6206], ["O", 0.1914, 0.6148, 0.7264], ["O", 0.3254, 0.1753, 0.9637], ["O", 0.5377, 0.0934, 0.8554], ["O", 0.9716, 0.13, 0.6648], ["O", 0.0021, 0.261, 0.875], ["Ga", 0.2327, 0.6986, 0.7937], ["Be", 0.3481, 0.6976, 0.7377], ["O", 0.1248, 0.5461, 0.8154], ["Ga", 0.3632, 0.3602, 0.6403], ["O", 0.6375, 0.6903, 0.7672], ["Be", 0.0094, 0.8654, 0.6323], ["Ga", 0.5121, 0.6858, 0.9501], ["Be", 0.129, 0.6922, 0.7042], ["O", 0.1686, 0.7327, 0.6711], ["O", 0.5205, 0.5211, 0.9639], ["Ga", 0.5036, 0.9209, 0.8382], ["O", 0.0154, 0.0351, 0.9647], ["O", 0.8474, 0.3302, 0.6627], ["Ga", 0.2115, 0.2733, 0.7434], ["O", 0.1394, 0.3356, 0.9625], ["O", 0.4792, 0.3121, 0.6661], ["O", 0.6967, 0.4491, 0.7495], ["O", 0.739, 0.7778, 0.6622], ["O", 0.2937, 0.0335, 0.6725], ["O", 0.9523, 0.0551, 0.8356], ["O", 0.5706, 0.1405, 0.6748], ["O", 0.4863, 0.7336, 0.7204], ["O", 0.5915, 0.9061, 0.6713], ["O", 0.2296, 0.2141, 0.8658], ["O", 0.0158, 0.8733, 0.6662], ["Be", 0.9512, 0.1925, 0.8456], ["Be", 0.5883, 0.8919, 0.9005], ["O", 0.4862, 0.0057, 0.6233], ["O", 0.629, 0.0399, 0.723], ["Be", 0.5553, 0.4867, 0.6783], ["O", 0.1582, 0.8652, 0.6186], ["O", 0.9882, 0.5096, 0.969], ["Be", 0.7832, 0.1288, 0.7356], ["O", 0.9434, 0.445, 0.7696], ["Ga", 0.3234, 0.0186, 0.6356], ["Be", 0.7765, 0.6686, 0.6487], ["Ga", 0.9018, 0.9688, 0.7469], ["O", 0.5083, 0.4983, 0.6184], ["O", 0.6711, 0.8318, 0.9661], ["Be", 0.5748, 0.1314, 0.7092], ["Ga", 0.0276, 0.3783, 0.7957], ["Be", 0.6381, 0.8266, 0.65], ["Be", 0.7987, 0.7329, 0.7742], ["O", 0.402, 0.4872, 0.6719], ["O", 0.1376, 0.4516, 0.6699], ["O", 0.6536, 0.8556, 0.6185], ["O", 0.838, 0.0866, 0.7636], ["Be", 0.158, 0.8801, 0.6807], ["Be", 0.1311, 0.23, 0.8878], ["Ga", 0.6889, 0.5114, 0.9487], ["Be", 0.005, 0.1557, 0.6318], ["O", 0.166, 0.1873, 0.9182], ["O", 0.86, 0.6605, 0.9655], ["Be", 0.2247, 0.9054, 0.8078], ["O", 0.7174, 0.5271, 0.6643], ["O", 0.1686, 0.8518, 0.7139], ["Ga", 0.0039, 0.4628, 0.7326], ["Be", 0.4595, 0.6701, 0.883], ["O", 0.1701, 0.3525, 0.7762], ["Be", 0.6143, 0.8991, 0.706], ["O", 0.5122, 0.7389, 0.9142], ["O", 0.3393, 0.1817, 0.6178], ["O", 0.8761, 0.1915, 0.6181], ["O", 0.3123, 0.6646, 0.6207], ["O", 0.4223, 0.5341, 0.8118], ["Ga", 0.1612, 0.5998, 0.6463], ["Be", 0.0235, 0.6615, 0.9538], ["Ga", 0.9713, 0.285, 0.683], ["O", 0.5169, 0.8323, 0.8702], ["Ga", 0.5223, 0.7092, 0.7941], ["O", 0.9084, 0.3184, 0.9202], ["Ga", 0.6483, 0.4135, 0.8891], ["O", 0.6558, 0.0528, 0.9112], ["Be", 0.5342, 0.3453, 0.7375], ["O", 0.7146, 0.5625, 0.9123], ["O", 0.0034, 0.0086, 0.6182], ["O", 0.6248, 0.8956, 0.8117], ["O", 0.8669, 0.7111, 0.6199], ["O", 0.3957, 0.519, 0.8743], ["O", 0.4997, 0.246, 0.9072], ["Ga", 0.1097, 0.8849, 0.7463], ["Be", 0.429, 0.1727, 0.6852], ["Ga", 0.8014, 0.5925, 0.7213], ["O", 0.1721, 0.8291, 0.7779], ["O", 0.8989, 0.2742, 0.7197], ["O", 0.8957, 0.7723, 0.7433], ["O", 0.1101, 0.9286, 0.8219], ["O", 0.6659, 0.347, 0.965], ["O", 0.8152, 0.1578, 0.9643], ["Be", 0.5623, 0.014, 0.6565], ["O", 0.1483, 0.8151, 0.9664], ["Be", 0.2567, 0.4388, 0.6867], ["O", 0.4157, 0.3928, 0.747], ["Ga", 0.299, 0.8276, 0.9427], ["Ga", 0.5249, 0.5961, 0.7354], ["Be", 0.7825, 0.1699, 0.9338], ["Ga", 0.8943, 0.9402, 0.6782], ["Ga", 0.1466, 0.1095, 0.8334], ["O", 0.9508, 0.5722, 0.7102], ["O", 0.4622, 0.9653, 0.9638], ["O", 0.8088, 0.9474, 0.7123], ["Be", 0.102, 0.1761, 0.9487], ["Be", 0.8985, 0.3151, 0.8872], ["O", 0.0028, 0.4923, 0.6192], ["O", 0.2956, 0.2669, 0.8145], ["O", 0.8574, 0.6601, 0.7965], ["O", 0.376, 0.7086, 0.7709], ["Be", 0.9617, 0.8244, 0.806], ["O", 0.1329, 0.6445, 0.9284], ["O", 0.493, 0.2126, 0.718], ["O", 0.8918, 0.2284, 0.8179], ["O", 0.5666, 0.3908, 0.8535], ["Be", 0.8691, 0.3339, 0.6303], ["O", 0.8858, 0.8972, 0.7879]]}, "structure_after_r2scan": {"lattice_angstrom": [[9.228, 5.328, 0.0], [-9.228, 5.328, 0.0], [0.0, 0.0, 46.881]], "sites_fractional": [["Si", 0.0042, 0.5011, 0.5839], ["Si", 0.1656, 0.8362, 0.5832], ["Si", 0.001, 0.0001, 0.5828], ["Si", 0.1705, 0.3307, 0.585], ["Si", 0.3309, 0.6645, 0.5865], ["Si", 0.3359, 0.1702, 0.5827], ["Si", 0.5043, 0.5012, 0.5846], ["Si", 0.6654, 0.835, 0.5854], ["Si", 0.5018, 0.9981, 0.5861], ["Si", 0.6732, 0.332, 0.5848], ["Si", 0.8375, 0.6722, 0.5853], ["Si", 0.8409, 0.1671, 0.5833], ["C", 0.1678, 0.6693, 0.5716], ["C", 0.3369, 0.0016, 0.5717], ["C", 0.1685, 0.1664, 0.57], ["C", 0.335, 0.4999, 0.5721], ["C", 0.4972, 0.8316, 0.5721], ["C", 0.5057, 0.3341, 0.5712], ["C", 0.6695, 0.669, 0.572], ["C", 0.834, 0.999, 0.5706], ["C", 0.669, 0.1633, 0.5718], ["C", 0.8362, 0.5027, 0.572], ["C", 0.0007, 0.8342, 0.57], ["C", 0.0058, 0.3356, 0.5705], ["Si", 0.1668, 0.667, 0.531], ["Si", 0.3343, 0.0001, 0.5309], ["Si", 0.1668, 0.1669, 0.5303], ["Si", 0.3332, 0.5, 0.5314], ["Si", 0.499, 0.8329, 0.5315], ["Si", 0.5015, 0.3336, 0.5309], ["Si", 0.6672, 0.6672, 0.5314], ["Si", 0.833, 0.9996, 0.5307], ["Si", 0.6666, 0.1652, 0.5311], ["Si", 0.8336, 0.5008, 0.5312], ["Si", 0.9996, 0.8331, 0.5303], ["Si", 0.0016, 0.3339, 0.5306], ["C", 0.1667, 0.5, 0.5175], ["C", 0.3333, 0.8333, 0.5175], ["C", 0.1667, 1.0, 0.5175], ["C", 0.3333, 0.3333, 0.5175], ["C", 0.5, 0.6667, 0.5175], ["C", 0.5, 0.1667, 0.5175], ["C", 0.6667, 0.5, 0.5175], ["C", 0.8333, 0.8333, 0.5175], ["C", 0.6667, 1.0, 0.5175], ["C", 0.8333, 0.3333, 0.5175], ["C", 0.0, 0.6667, 0.5175], ["C", 0.0, 0.1667, 0.5175], ["Si", 0.1667, 0.5, 0.4771], ["Si", 0.3333, 0.8333, 0.4771], ["Si", 0.1667, 1.0, 0.4771], ["Si", 0.3333, 0.3333, 0.4771], ["Si", 0.5, 0.6667, 0.4771], ["Si", 0.5, 0.1667, 0.4771], ["Si", 0.6667, 0.5, 0.4771], ["Si", 0.8333, 0.8333, 0.4771], ["Si", 0.6667, 1.0, 0.4771], ["Si", 0.8333, 0.3333, 0.4771], ["Si", 0.0, 0.6667, 0.4771], ["Si", 0.0, 0.1667, 0.4771], ["C", 0.1667, 0.6667, 0.4637], ["C", 0.3333, 0.0, 0.4637], ["C", 0.1667, 0.1667, 0.4637], ["C", 0.3333, 0.5, 0.4637], ["C", 0.5, 0.8333, 0.4637], ["C", 0.5, 0.3333, 0.4637], ["C", 0.6667, 0.6667, 0.4637], ["C", 0.8333, 0.0, 0.4637], ["C", 0.6667, 0.1667, 0.4637], ["C", 0.8333, 0.5, 0.4637], ["C", 0.0, 0.8333, 0.4637], ["C", 0.0, 0.3333, 0.4637], ["Si", 0.1667, 0.6667, 0.4234], ["Si", 0.3333, 0.0, 0.4234], ["Si", 0.1667, 0.1667, 0.4234], ["Si", 0.3333, 0.5, 0.4234], ["Si", 0.5, 0.8333, 0.4234], ["Si", 0.5, 0.3333, 0.4234], ["Si", 0.6667, 0.6667, 0.4234], ["Si", 0.8333, 0.0, 0.4234], ["Si", 0.6667, 0.1667, 0.4234], ["Si", 0.8333, 0.5, 0.4234], ["Si", 0.0, 0.8333, 0.4234], ["Si", 0.0, 0.3333, 0.4234], ["C", 1.0, 0.5, 0.4101], ["C", 0.1667, 0.8333, 0.4101], ["C", 0.0, 0.0, 0.4101], ["C", 0.1667, 0.3333, 0.4101], ["C", 0.3333, 0.6667, 0.4101], ["C", 0.3333, 0.1667, 0.4101], ["C", 0.5, 0.5, 0.4101], ["C", 0.6667, 0.8333, 0.4101], ["C", 0.5, 1.0, 0.4101], ["C", 0.6667, 0.3333, 0.4101], ["C", 0.8333, 0.6667, 0.4101], ["C", 0.8333, 0.1667, 0.4101], ["Si", 1.0, 0.5, 0.3697], ["Si", 0.1667, 0.8333, 0.3697], ["Si", 0.0, 0.0, 0.3697], ["Si", 0.1667, 0.3333, 0.3697], ["Si", 0.3333, 0.6667, 0.3697], ["Si", 0.3333, 0.1667, 0.3697], ["Si", 0.5, 0.5, 0.3697], ["Si", 0.6667, 0.8333, 0.3697], ["Si", 0.5, 1.0, 0.3697], ["Si", 0.6667, 0.3333, 0.3697], ["Si", 0.8333, 0.6667, 0.3697], ["Si", 0.8333, 0.1667, 0.3697], ["C", 0.1667, 0.6667, 0.3563], ["C", 0.3333, 0.0, 0.3563], ["C", 0.1667, 0.1667, 0.3563], ["C", 0.3333, 0.5, 0.3563], ["C", 0.5, 0.8333, 0.3563], ["C", 0.5, 0.3333, 0.3563], ["C", 0.6667, 0.6667, 0.3563], ["C", 0.8333, 0.0, 0.3563], ["C", 0.6667, 0.1667, 0.3563], ["C", 0.8333, 0.5, 0.3563], ["C", 0.0, 0.8333, 0.3563], ["C", 0.0, 0.3333, 0.3563], ["H", 0.1667, 0.6667, 0.3334], ["H", 0.3333, 0.0, 0.3334], ["H", 0.1667, 0.1667, 0.3334], ["H", 0.3333, 0.5, 0.3334], ["H", 0.5, 0.8333, 0.3334], ["H", 0.5, 0.3333, 0.3334], ["H", 0.6667, 0.6667, 0.3334], ["H", 0.8333, 0.0, 0.3334], ["H", 0.6667, 0.1667, 0.3334], ["H", 0.8333, 0.5, 0.3334], ["H", 0.0, 0.8333, 0.3334], ["H", 0.0, 0.3333, 0.3334], ["Si", 0.9936, 0.4964, 0.0033], ["Si", 0.162, 0.8323, 0.0012], ["Si", 0.9993, 0.0054, 0.9986], ["Si", 0.1606, 0.3339, 0.9992], ["Si", 0.3334, 0.6677, 0.0011], ["Si", 0.328, 0.1665, 0.9985], ["Si", 0.5019, 0.4998, 0.0005], ["Si", 0.6691, 0.8352, 0.0007], ["Si", 0.4913, 0.9924, 0.9981], ["Si", 0.6638, 0.3307, 0.9998], ["Si", 0.8376, 0.667, 0.0006], ["Si", 0.8248, 0.1608, 0.9987], ["C", 0.1655, 0.6658, 0.014], ["C", 0.3294, 0.0003, 0.0125], ["C", 0.166, 0.1705, 0.0131], ["C", 0.3321, 0.4989, 0.0122], ["C", 0.4993, 0.8326, 0.0138], ["C", 0.4965, 0.3313, 0.0126], ["C", 0.6683, 0.6659, 0.0134], ["C", 0.8328, 0.0006, 0.0135], ["C", 0.6595, 0.162, 0.0122], ["C", 0.829, 0.4979, 0.0149], ["C", 0.9986, 0.8363, 0.0132], ["C", 0.9947, 0.3296, 0.0133], ["Si", 0.1671, 0.667, 0.0541], ["Si", 0.3328, 0.0006, 0.0532], ["Si", 0.1666, 0.1676, 0.0533], ["Si", 0.3331, 0.4993, 0.0535], ["Si", 0.5002, 0.8338, 0.0537], ["Si", 0.499, 0.3326, 0.0533], ["Si", 0.6674, 0.6665, 0.0537], ["Si", 0.8334, 0.0003, 0.0534], ["Si", 0.6649, 0.1652, 0.0529], ["Si", 0.8319, 0.4993, 0.0543], ["Si", 0.9995, 0.8343, 0.0536], ["Si", 0.9987, 0.3316, 0.0537], ["C", 0.1667, 0.5, 0.067], ["C", 0.3333, 0.8333, 0.067], ["C", 0.1667, 1.0, 0.067], ["C", 0.3333, 0.3333, 0.067], ["C", 0.5, 0.6667, 0.067], ["C", 0.5, 0.1667, 0.067], ["C", 0.6667, 0.5, 0.067], ["C", 0.8333, 0.8333, 0.067], ["C", 0.6667, 1.0, 0.067], ["C", 0.8333, 0.3333, 0.067], ["C", 0.0, 0.6667, 0.067], ["C", 0.0, 0.1667, 0.067], ["Si", 0.1667, 0.5, 0.1074], ["Si", 0.3333, 0.8333, 0.1074], ["Si", 0.1667, 1.0, 0.1074], ["Si", 0.3333, 0.3333, 0.1074], ["Si", 0.5, 0.6667, 0.1074], ["Si", 0.5, 0.1667, 0.1074], ["Si", 0.6667, 0.5, 0.1074], ["Si", 0.8333, 0.8333, 0.1074], ["Si", 0.6667, 1.0, 0.1074], ["Si", 0.8333, 0.3333, 0.1074], ["Si", 0.0, 0.6667, 0.1074], ["Si", 0.0, 0.1667, 0.1074], ["C", 0.1667, 0.6667, 0.1209], ["C", 0.3333, 0.0, 0.1209], ["C", 0.1667, 0.1667, 0.1209], ["C", 0.3333, 0.5, 0.1209], ["C", 0.5, 0.8333, 0.1209], ["C", 0.5, 0.3333, 0.1209], ["C", 0.6667, 0.6667, 0.1209], ["C", 0.8333, 0.0, 0.1209], ["C", 0.6667, 0.1667, 0.1209], ["C", 0.8333, 0.5, 0.1209], ["C", 0.0, 0.8333, 0.1209], ["C", 0.0, 0.3333, 0.1209], ["Si", 0.1667, 0.6667, 0.1611], ["Si", 0.3333, 0.0, 0.1611], ["Si", 0.1667, 0.1667, 0.1611], ["Si", 0.3333, 0.5, 0.1611], ["Si", 0.5, 0.8333, 0.1611], ["Si", 0.5, 0.3333, 0.1611], ["Si", 0.6667, 0.6667, 0.1611], ["Si", 0.8333, 0.0, 0.1611], ["Si", 0.6667, 0.1667, 0.1611], ["Si", 0.8333, 0.5, 0.1611], ["Si", 0.0, 0.8333, 0.1611], ["Si", 0.0, 0.3333, 0.1611], ["C", 1.0, 0.5, 0.1744], ["C", 0.1667, 0.8333, 0.1744], ["C", 0.0, 0.0, 0.1744], ["C", 0.1667, 0.3333, 0.1744], ["C", 0.3333, 0.6667, 0.1744], ["C", 0.3333, 0.1667, 0.1744], ["C", 0.5, 0.5, 0.1744], ["C", 0.6667, 0.8333, 0.1744], ["C", 0.5, 1.0, 0.1744], ["C", 0.6667, 0.3333, 0.1744], ["C", 0.8333, 0.6667, 0.1744], ["C", 0.8333, 0.1667, 0.1744], ["Si", 1.0, 0.5, 0.2148], ["Si", 0.1667, 0.8333, 0.2148], ["Si", 0.0, 0.0, 0.2148], ["Si", 0.1667, 0.3333, 0.2148], ["Si", 0.3333, 0.6667, 0.2148], ["Si", 0.3333, 0.1667, 0.2148], ["Si", 0.5, 0.5, 0.2148], ["Si", 0.6667, 0.8333, 0.2148], ["Si", 0.5, 1.0, 0.2148], ["Si", 0.6667, 0.3333, 0.2148], ["Si", 0.8333, 0.6667, 0.2148], ["Si", 0.8333, 0.1667, 0.2148], ["C", 0.1667, 0.6667, 0.2283], ["C", 0.3333, 0.0, 0.2283], ["C", 0.1667, 0.1667, 0.2283], ["C", 0.3333, 0.5, 0.2283], ["C", 0.5, 0.8333, 0.2283], ["C", 0.5, 0.3333, 0.2283], ["C", 0.6667, 0.6667, 0.2283], ["C", 0.8333, 0.0, 0.2283], ["C", 0.6667, 0.1667, 0.2283], ["C", 0.8333, 0.5, 0.2283], ["C", 0.0, 0.8333, 0.2283], ["C", 0.0, 0.3333, 0.2283], ["H", 0.1667, 0.6667, 0.2511], ["H", 0.3333, 0.0, 0.2511], ["H", 0.1667, 0.1667, 0.2511], ["H", 0.3333, 0.5, 0.2511], ["H", 0.5, 0.8333, 0.2511], ["H", 0.5, 0.3333, 0.2511], ["H", 0.6667, 0.6667, 0.2511], ["H", 0.8333, 0.0, 0.2511], ["H", 0.6667, 0.1667, 0.2511], ["H", 0.8333, 0.5, 0.2511], ["H", 0.0, 0.8333, 0.2511], ["H", 0.0, 0.3333, 0.2511], ["O", 0.7054, 0.3214, 0.6188], ["Ga", 0.6549, 0.2606, 0.841], ["O", 0.3308, 0.9586, 0.914], ["Ga", 0.8231, 0.008, 0.8028], ["Ga", 0.6729, 0.3294, 0.6581], ["Ga", 0.5163, 0.0672, 0.8965], ["O", 0.6762, 0.2848, 0.8041], ["O", 0.3405, 0.6674, 0.965], ["Be", 0.3059, 0.3653, 0.7969], ["O", 0.1227, 0.0435, 0.7499], ["O", 0.1745, 0.3081, 0.7115], ["Ga", 0.0673, 0.4384, 0.9415], ["O", 0.3292, 0.831, 0.8204], ["O", 0.7787, 0.324, 0.8736], ["O", 0.6231, 0.5417, 0.709], ["Ga", 0.3959, 0.3753, 0.8476], ["Ga", 0.3233, 0.1326, 0.925], ["Ga", 0.7897, 0.4455, 0.7845], ["O", 0.169, 0.3018, 0.6205], ["O", 0.1794, 0.5883, 0.7271], ["O", 0.3084, 0.1718, 0.9633], ["O", 0.5363, 0.07, 0.8558], ["O", 0.9676, 0.1208, 0.6638], ["O", 0.0037, 0.2394, 0.8748], ["Ga", 0.2289, 0.6687, 0.795], ["Be", 0.3333, 0.663, 0.7386], ["O", 0.1243, 0.5142, 0.8163], ["Ga", 0.3615, 0.3492, 0.6401], ["O", 0.6361, 0.668, 0.7673], ["Be", 0.0093, 0.8594, 0.6322], ["Ga", 0.512, 0.6791, 0.9507], ["Be", 0.1183, 0.6662, 0.7042], ["O", 0.159, 0.7101, 0.6714], ["O", 0.5211, 0.516, 0.964], ["Ga", 0.5031, 0.8978, 0.8386], ["O", 0.0153, 0.0318, 0.9649], ["O", 0.848, 0.3291, 0.662], ["Ga", 0.2149, 0.2501, 0.7439], ["O", 0.1466, 0.3329, 0.9627], ["O", 0.4779, 0.294, 0.6672], ["O", 0.697, 0.4297, 0.75], ["O", 0.7412, 0.7745, 0.664], ["O", 0.3022, 0.012, 0.6731], ["O", 0.9541, 0.0347, 0.8353], ["O", 0.58, 0.1275, 0.6746], ["O", 0.4689, 0.7, 0.7203], ["O", 0.5611, 0.8733, 0.6701], ["O", 0.2309, 0.1941, 0.8658], ["O", 0.0227, 0.8693, 0.6661], ["Be", 0.9519, 0.1704, 0.8456], ["Be", 0.5955, 0.8741, 0.9005], ["O", 0.4854, 0.9999, 0.6228], ["O", 0.6216, 0.0021, 0.721], ["Be", 0.5513, 0.4687, 0.6789], ["O", 0.1563, 0.8587, 0.6185], ["O", 0.9848, 0.5014, 0.9685], ["Be", 0.7883, 0.0761, 0.7302], ["O", 0.9423, 0.4207, 0.7701], ["Ga", 0.3209, 0.01, 0.6354], ["Be", 0.7716, 0.6611, 0.6488], ["Ga", 0.9182, 0.953, 0.7497], ["O", 0.5059, 0.492, 0.6188], ["O", 0.6684, 0.8288, 0.9663], ["Be", 0.5855, 0.1127, 0.7089], ["Ga", 0.025, 0.3499, 0.7956], ["Be", 0.6343, 0.8128, 0.6501], ["Be", 0.7973, 0.7091, 0.7748], ["O", 0.3975, 0.4673, 0.6726], ["O", 0.1357, 0.4359, 0.6708], ["O", 0.6565, 0.8481, 0.6189], ["O", 0.8382, 0.0613, 0.7639], ["Be", 0.1591, 0.8613, 0.6807], ["Be", 0.1335, 0.2111, 0.888], ["Ga", 0.6885, 0.5055, 0.9487], ["Be", 0.0024, 0.1482, 0.6312], ["O", 0.1755, 0.1773, 0.9182], ["O", 0.8568, 0.6558, 0.9653], ["Be", 0.2206, 0.8755, 0.8093], ["O", 0.7105, 0.5168, 0.6636], ["O", 0.1636, 0.8277, 0.714], ["Ga", 0.992, 0.4317, 0.7325], ["Be", 0.4672, 0.6516, 0.8831], ["O", 0.1692, 0.3237, 0.777], ["Be", 0.5591, 0.8559, 0.7038], ["O", 0.5196, 0.7208, 0.914], ["O", 0.3369, 0.1745, 0.6184], ["O", 0.874, 0.1861, 0.618], ["O", 0.3118, 0.6565, 0.6209], ["O", 0.4223, 0.507, 0.8118], ["Ga", 0.1597, 0.583, 0.6462], ["Be", 0.0243, 0.6538, 0.9533], ["Ga", 0.9616, 0.272, 0.6815], ["O", 0.5256, 0.8133, 0.8702], ["Ga", 0.5201, 0.6835, 0.7945], ["O", 0.9129, 0.304, 0.9199], ["Ga", 0.6549, 0.3961, 0.8892], ["O", 0.6609, 0.0347, 0.9111], ["Be", 0.5361, 0.3204, 0.7386], ["O", 0.7192, 0.5466, 0.9119], ["O", 0.0028, 0.0026, 0.6181], ["O", 0.6216, 0.8706, 0.8118], ["O", 0.864, 0.7062, 0.6202], ["O", 0.402, 0.5007, 0.8739], ["O", 0.5091, 0.2298, 0.908], ["Ga", 0.114, 0.86, 0.7474], ["Be", 0.4364, 0.1539, 0.6857], ["Ga", 0.7992, 0.5745, 0.7219], ["O", 0.1723, 0.8017, 0.7791], ["O", 0.8854, 0.246, 0.7181], ["O", 0.8972, 0.7519, 0.7443], ["O", 0.1067, 0.9005, 0.8231], ["O", 0.6614, 0.3403, 0.9651], ["O", 0.8119, 0.1524, 0.9648], ["Be", 0.5541, 0.9972, 0.6553], ["O", 0.1459, 0.8084, 0.966], ["Be", 0.2519, 0.418, 0.6875], ["O", 0.4183, 0.3689, 0.7477], ["Ga", 0.2982, 0.8172, 0.9435], ["Ga", 0.5203, 0.5712, 0.736], ["Be", 0.7876, 0.1559, 0.9339], ["Ga", 0.903, 0.9367, 0.6788], ["Ga", 0.1477, 0.0851, 0.8337], ["O", 0.9426, 0.5463, 0.7104], ["O", 0.4595, 0.9629, 0.964], ["O", 0.8509, 0.9678, 0.7145], ["Be", 0.1327, 0.1719, 0.9508], ["Be", 0.9031, 0.297, 0.8871], ["O", 0.0023, 0.4857, 0.6191], ["O", 0.2987, 0.2399, 0.8145], ["O", 0.8544, 0.6346, 0.7973], ["O", 0.3695, 0.6761, 0.7715], ["Be", 0.957, 0.7976, 0.8077], ["O", 0.1323, 0.6344, 0.9285], ["O", 0.5013, 0.1911, 0.7187], ["O", 0.8872, 0.2041, 0.8184], ["O", 0.5686, 0.3685, 0.8538], ["Be", 0.8671, 0.329, 0.6296], ["O", 0.8832, 0.8705, 0.7895]]}, "definitions": "The barrier for holes is the channel's valence edge less the insulator's, and that for electrons is the insulator's conduction edge less the channel's. By our own rule, the glass's valence edge passes over one filled level for every 20 anions, which in oxides usually puts it 0.2 to 0.7 eV under the highest, and with nitrogen can put it further. Its conduction edge passes over up to as many empty levels that are spread over fewer than ten atoms.", "run_times": ["r²SCAN and HSE06 on the channel's crystal (8 atoms): 8 s on 16 vCPUs (Intel Xeon).", "melt, quench and vibrations of the glass with PET-MAD, 6 runs (135 atoms): 3,420 to 3,479 s each on 4 vCPUs (AMD EPYC).", "r²SCAN relaxation of the glass in the DFT code, 6 runs (135 atoms): 154 to 451 s each on 16 vCPUs (AMD EPYC).", "levels of the glass in the DFT code, once with HSE06 and twice with dielectric-dependent PBE0, 6 runs (135 atoms): 289 to 646 s each on 16 vCPUs (AMD EPYC, Intel Xeon).", "melt and quench of the insulator on the channel with PET-MAD, 10 runs (306 atoms): 882 to 3,652 s each on 16 vCPUs (AMD EPYC, Intel Xeon).", "r²SCAN relaxation of the stack in the DFT code, 10 runs (402 atoms): 173 to 358 s each on 16 vCPUs (AMD EPYC, Intel Xeon)."]}